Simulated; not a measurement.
{"formula": "Ba4OBr6", "space_group": "P6_3mc", "property": "Pockels effect", "method": {"name": "r²SCAN perturbation theory for χ⁽²⁾, the Raman tensors and the Born charges, and r²SCAN+rVV10 finite displacements for the vibrations at Γ, in a clamped cell at 0 K and at low optical frequency", "program": "The DFT code, with our own scripts for combining those by Veithen, Gonze and Ghosez's formula", "known_error": "In our tests on ten bulk crystals with gaps over 1.5 eV in r²SCAN, a main entry was typically 16% from the measured one and 0.6 to 1.3 times it, but three or four times off against films of AlN and GaN, and other entries were rougher."}, "notes": ["r is in Voigt's notation, with x along a and z along c. Symmetry gives the entries that aren't listed, and all change sign in the inverted crystal.", "Each largest value is over all polarisations of the light and directions of the field. The field's sense, which isn't given, is the one that makes r positive, and its parts' signs follow that.", "A field E changes the refractive index n by −n³rE/2.", "The remaining notes are on the crystal's structure and ground state.", "The gap of a halide in r²SCAN+rVV10 is typically 25 to 35% too narrow, by our tests."], "values": {"largest_r_pm_per_V": 0.65, "largest_n3r_pm_per_V": 3.93, "largest_n3r_over_the_permittivity_along_the_field_pm_per_V": 0.49, "of_the_largest_r": {"light_polarised": "at θ = 66° from z, at any φ", "field": "at θ = 34° from z and at the light's φ", "electrons_part_pm_per_V": 0.1, "ions_part_pm_per_V": 0.55, "clamped_permittivity_along_the_field": 8.02, "vibrations_that_give_most": [{"frequency_cm-1": 89, "part_pm_per_V": 0.3, "kinetic_energy": "94% on Br"}, {"frequency_cm-1": 115, "part_pm_per_V": 0.28, "kinetic_energy": "58% on Ba and 41% on Br"}, {"frequency_cm-1": 302, "part_pm_per_V": -0.18, "kinetic_energy": "97% on O"}]}, "r_pm_per_V": {"r13": -0.65, "r51": -0.49, "r33": 0.0}, "electrons_parts_pm_per_V": {"r13": -0.1, "r51": -0.1, "r33": 0.06}, "ions_parts_pm_per_V": {"r13": -0.55, "r51": -0.39, "r33": -0.06}, "refractive_indices_for_light_polarised": {"across c": 1.818, "along c": 1.825}}, "structure": {"cell": {"a": 10.326, "c": 7.861}, "sites": [["Ba", "2b", "1/3", "2/3", 0], ["Ba", "6c", 0.1989, 0.8011, 0.4179], ["O", "2b", "1/3", "2/3", 0.3189], ["Br", "6c", 0.1413, 0.8587, 0.0228], ["Br", "6c", 0.4703, 0.5297, 0.7106]], "relaxed_in": "r²SCAN+rVV10", "starting_structure": "a calculated one from the Materials Project"}, "ground_state": {"method": "r²SCAN+rVV10", "program": "dft", "energy_above_hull_meV_per_atom": 0, "magnetic_order": "none"}, "notes_on_the_results": {"notes": ["The electrons' response keeps r²SCAN's own gap, which is about 5.1 eV on its k-mesh, though a mesh can miss the band edges. The cell is clamped, as above its acoustic resonances, so the part that a piezoelectric strain adds is left out.", "The product n³r is largest for about the same light and field as r.", "The ratio of n³r to the clamped permittivity along the field is largest for about the same light and field as r."]}, "run_times": {"this_property": ["r²SCAN DFPT Raman tensors and χ⁽²⁾ with their ground state (22 atoms, 2×2×2 k-mesh, 12-point k-mesh for the density and further k-points of its own for the field's response): 93 s on 16 vCPUs (AMD EPYC).", "r²SCAN+rVV10 finite-difference Γ-point phonons with their ground state (22 atoms, 3×3×3 k-mesh): 1.7 min on 16 vCPUs (AMD EPYC).", "r²SCAN DFPT permittivity and Born charges with their ground state (22 atoms, 3×3×3 k-mesh, further k-points of its own for the field's response): 23 s on 16 vCPUs (AMD EPYC).", "Together these used 58 vCPU-minutes."]}}